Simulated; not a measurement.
{"formula": "VFe2", "space_group": "I4/mmm", "property": "optical response and colour of a metal", "method": {"name": "r²SCAN", "program": "dft", "known_error": "In our tests on 21 metals, its reflectance near 633 nm missed the measured one by 4 percentage points in the median, but by 19 to 28 in copper, TiN and AuAl₂, and in an earlier test by 38 in VN."}, "notes": ["The spectrum is that of independent particles, without local fields or spin–orbit coupling. The free electrons' damping isn't calculated, but taken as 0.1 eV. The transitions between bands are smeared by 0.1 eV, and their lifetimes, which would smooth peaks and dips, are left out.", "A reflectance is a flat surface's at normal incidence, and the colour is that of its mirror reflection in daylight. They and ε are means over polarisations. The film is free-standing and has that mean ε, and the sunlight is AM1.5G. The sphere is far smaller than the wavelength, and a value for a range is a mean over photon energy. The dip is the lowest clear local minimum from 390 to 750 nm, and its place is only rough.", "These are the figures of the magnetic order that is given, and can change much with that order. The plasma energy and colour can be far off if the moments are false.", "The lowest plasmon is taken as the first energy at which ε₁ rises through zero with an ε₂ under 2, or under 5 if that zero is sharp. The strongest peak of energy loss can lie far higher.", "The remaining notes are on the crystal's structure and ground state.", "r²SCAN can give a metal moments that are too large, or that the real one lacks, and can choose the wrong order."], "values": {"unscreened_plasma_energy_of_free_electrons_eV": 4.58, "least_unscreened_plasma_energy_over_polarisations_eV": 4.17, "polarisation_of_plasmon_and_onset": "across c", "lowest_plasmon_eV": 7.01, "interband_onset_eV": null, "reflectance_percent": {"450 nm": 51, "550 nm": 51, "633 nm": 52, "650 nm": 52}, "permittivity_at_633_nm": {"ε1": 7.0, "ε2": 22}, "dip_in_reflectance": {"wavelength_nm": 570, "reflectance_percent": 50}, "interband_ε2": {"0.5 eV": 34, "0.75 eV": 39, "1 eV": 30, "1.25 eV": 28, "1.5 eV": 24, "2 eV": 22, "3 eV": 27, "5 eV": 7.9}, "colour_CIELAB": {"L*": 77, "a*": 0, "b*": -1, "C*": 1}, "sunlight_absorbed_by_an_opaque_piece_percent": 44, "daylight_through_a_10_nm_film_percent": 20, "width_of_hyperbolic_range_eV": 0.0, "absorption_of_a_small_sphere_in_water_um2_per_um3": {"400 to 700 nm": 9.1, "700 to 1350 nm": 5.0}, "mean_interband_ε2_from_800_to_2500_nm": 31}, "structure": {"cell": {"a": 2.941, "c": 8.515}, "sites": [["V", "2a", 0, 0, 0], ["Fe", "4e", 0, 0, 0.3334]], "relaxed_in": "r²SCAN", "starting_structure": "a calculated one from the Alexandria database"}, "ground_state": {"method": "r²SCAN", "program": "dft", "energy_above_hull_meV_per_atom": 0, "magnetic_order": "ferrimagnetic"}, "notes_on_the_results": {"notes": ["The free electrons' plasma energy is 4.58 eV (4.8 across c and 4.2 along c). The plasmon is given for light polarised across c, where the crystal conducts best. That polarisation's ε₁ first rises through zero at 1.09 eV, but with an ε₂ of 32 that is too damped to count as a plasmon. The lowest zero that is sharp, or has little loss, is the plasmon at 7.01 eV. By axis, the lowest plasmons are: 7.01 eV (a zero at 1.09 eV is too damped) across c and none under 8 eV (a zero at 0.71 eV is too damped) along c.", "Up to 8 eV, the mean ε₂ of the transitions between bands has local peaks of 40 at 0.7 eV, 28 at 3.2 eV and 5.7 at 7.4 eV. For light polarised across c, the ε₂ of the transitions between bands is already over 1 at 0.3 eV, the lowest energy that is looked at, so no onset is given. A clear window, in which it stays under 1 just above the plasmon, is looked for only where the plasmon lies under 5 eV.", "At 633 nm, depending on the polarisation, it reflects 49% across c and 56% along c, a contrast of 6 points by the unrounded values.", "The absorption of a small sphere of it in water has no strong, clear peak between 0.5 and 5 eV, but rises to 52 μm² per μm³ by 5 eV. The sphere's plasmon needs ε₁ near −3.5 and a small ε₂.", "From 3.27 eV to 3.73 eV, ε₁ is negative for one polarisation and positive for another, and that is the widest of several such stretches. But to count as hyperbolic it has to be larger in size than ε₂ in both, and no such range is 0.05 eV wide. Within that stretch it comes nearest at 3.52 eV, where ε is −6.4 + 27i across c and 5.3 + 24i along c."]}, "run_times": {"this_property": ["r²SCAN single point with independent-particle optics (3 atoms, 6,561 k-points, 28 empty bands, k·p interpolation between the k-points, spin-polarised): 13 min on 4 vCPUs (AMD EPYC)."]}}